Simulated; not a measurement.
{"formula": "LiCdP", "space_group": "F-43m", "property": "relaxed structure and ground state", "method": {"name": "optB86b-vdW", "program": "VASP 6.6.1", "in_general": "The crystal is relaxed with density functional theory in VASP, a plane-wave PAW code, using optB86b-vdW, a nonlocal van der Waals functional, with spin. DFT starts from a learned potential's guess (PET-MAD or PET-OMat) where that lies near the starting structure, and from the starting structure too where the guess goes far. A few collinear magnetic orders are tried wherever a moment survives, and the relaxation keeps the starting symmetry unless such an order lowers it. All this is at 0 K, for perfectly ordered crystals, without zero-point energy, spin–orbit coupling or a Hubbard U. VASP gives the energies, forces and stresses, and our own optimiser moves the atoms and the cell, with the stress corrected for the finite cutoff."}, "structure": {"cell": {"a": 6.084}, "sites": [["Li", "4a", 0, 0, 0], ["Cd", "4b", 0.5, 0.5, 0.5], ["P", "4c", 0.25, 0.25, 0.25]], "relaxed_in": "optB86b-vdW", "starting_structure": "a calculated one from the Open Quantum Materials Database", "before_relaxation": {"space_group": "F-43m", "cell": {"a": 6.094}, "sites": [["Li", "4a", 0, 0, 0], ["Cd", "4b", 0.5, 0.5, 0.5], ["P", "4c", 0.25, 0.25, 0.25]]}}, "values": {"volume_Å3_per_atom": 18.76, "density_g_per_cm3": 4.43, "formation_energy_eV_per_atom": -0.477, "band_gap_eV": 0.61, "least_direct_gap_eV": 0.61, "magnetic_order": "none"}, "notes_on_the_results": {"notes": ["Relaxed LiCdP: space group F-43m, 3 atoms in the primitive cell, 18.76 Å³ per atom, 4.43 g/cm³", "Neighbours: Li has 4 P at 2.63 Å and 6 Cd at 3.04 Å [LiP₄ tetrahedron]. Cd has 4 P at 2.63 Å and 6 Li at 3.04 Å [CdP₄ tetrahedron]. P has 4 Li at 2.63 Å and 4 Cd at 2.63 Å [PLi₄Cd₄ cube].", "Formation energy: −0.477 eV per atom, from bcc Li (space group Im-3m), hcp Cd (space group P6_3/mmc) and black P (space group Cmce; measured enthalpies usually start from red P or else from white P, which lies higher).", "Magnetism: no moments survive from a start with parallel spins.", "Band gap (optB86b-vdW): 0.61 eV, direct, at Γ."]}, "run_times": {"this_calculation": ["The learned potential PET-MAD, first guess at the structure, which DFT may not use (3 atoms): 7 s on 4 vCPUs (AMD EPYC).", "VASP, optB86b-vdW single point, 3 runs (3 atoms): from 12 s (7×7×7 k-mesh) to 15 s (8×8×8 k-mesh) on 16 vCPUs (Intel Xeon), summing to 42 s.", "The learned potential PET-OMat, finite-difference Hessian to precondition DFT's relaxation (3 atoms): 9 s on 4 vCPUs (Intel Xeon).", "VASP, optB86b-vdW relaxation (3 atoms, 6×6×6 k-mesh, 2 steps): 19 s on 16 vCPUs (Intel Xeon).", "VASP, optB86b-vdW single point with band energies (3 atoms, 7×7×7 k-mesh, bands at 91 k-points): 21 s on 16 vCPUs (AMD EPYC).", "Together these used 23 vCPU-minutes."]}}